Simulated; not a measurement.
{"formula": "Co3Ni2", "space_group": "R-3m", "property": "electric field gradients and quadrupole couplings", "method": {"name": "r²SCAN", "program": "our DFT code", "known_error": "In our tests on 74 crystals, none a known magnet or with a U, 83 quadrupole couplings lay typically 10% from the measured ones, but small ones can be far off, and in four salts with nearly degenerate d orbitals Fe's Mössbauer splittings were mostly 1.6 to 3 times too large."}, "notes": ["The gradients are for atoms at rest. Vzz is the tensor's principal value of largest size. A coupling is the size of eQVzz/h, for the isotope's tabulated quadrupole moment Q (Stone, IAEA, INDC(NDS)-0833, 2021). A site's number counts its element's sites in the structure's order.", "The gradient at Ni is less sure than the known error says. In our repeats of gradients over 0.3 × 10²¹ V/m² that passed our other checks, our DFT code's and VASP's sizes differed by over a quarter at 17 of 48 sites of Ni and 12 of 44 of Ir, against 4% of all others.", "The gradients are those of the magnetic state, whose order, uneven filling of the orbitals or slight distortion can give a site a gradient or an asymmetry that the structure's symmetry forbids. Where it makes a site's atoms differ, the largest is given. An NQR line leaves out the hyperfine field of that order, which would split it.", "The remaining notes are on the crystal's structure and ground state.", "r²SCAN puts the magnetic metals Cr, Fe and Co too low in energy beside many of their compounds, so one that has been made can seem unstable, most of all where that element is among its competing phases.", "r²SCAN can give a metal moments that are too large, or that the real one lacks, and can choose the wrong order."], "caution": "Some of these results are doubtful; see the notes after them.", "values": {"sites": {"Co1": {"Vzz_1e21_V_per_m2": -0.5, "asymmetry": 0.0, "Vzz_axis": "along c", "isotope": "59Co", "quadrupole_coupling_size_MHz": 5.12, "highest_NQR_line_MHz": 1.1}, "Co2": {"Vzz_1e21_V_per_m2": 1.65, "asymmetry": 0.0, "Vzz_axis": "along c", "isotope": "59Co", "quadrupole_coupling_size_MHz": 16.7, "highest_NQR_line_MHz": 3.59}, "Ni": {"Vzz_1e21_V_per_m2": 0.45, "asymmetry": 0.0, "isotope": "61Ni", "quadrupole_coupling_size_MHz": 1.76, "highest_NQR_line_MHz": 0.882}}}, "structure": {"cell": {"a": 2.465, "c": 30.355}, "sites": [["Co", "3a", 0, 0, 0], ["Co", "6c", 0, 0, 0.4], ["Ni", "6c", 0, 0, 0.2001]], "relaxed_in": "r²SCAN", "starting_structure": "a calculated one from the Alexandria database"}, "ground_state": {"method": "r²SCAN", "program": "our DFT code", "energy_above_hull_meV_per_atom": 31, "magnetic_order": "ferromagnetic"}, "notes_on_the_results": {"notes": ["By Löwdin's projections, Co1's d orbitals hold 7.77 electrons, and dxy + dx²−y² − (dxz + dyz)/2 − dz² is −0.01, with z along the axis of Vzz; Co2's d orbitals hold 7.75 electrons, and dxy + dx²−y² − (dxz + dyz)/2 − dz² is +0.06, with z along the axis of Vzz. These counts move charge from anions to cations, so they compare only between sites with like neighbours, and to about 0.03 electron. A positive imbalance makes Vzz more positive, but uneven p orbitals, which aren't counted, often outweigh it.", "At Ni, a coarser mesh of k-points may change the gradient by up to a quarter, or by 0.04 × 10²¹ V/m² where it is small.", "The remaining notes are on the crystal's structure and ground state.", "Another structure of this formula, one built by analogy with a form of Fe₃Ni₂, in space group P4/mmm, lies 11 meV per atom below the crystal."]}, "run_times": {"this_property": ["Our DFT code, r²SCAN single point with electric field gradients, 2 runs (5 atoms, spin-polarised): 55 s (4,563 k-points) and 58 s (8,575 k-points) on 16 vCPUs (AMD EPYC).", "Our DFT code, r²SCAN single point (5 atoms, 1,600 k-points, spin-polarised): 51 s on 4 vCPUs (AMD EPYC).", "Together these used 34 vCPU-minutes."]}}